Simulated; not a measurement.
{"formula": "Pr2SiO4(CN2)", "space_group": "P-1", "property": "large polarons", "method": {"name": "r²SCAN, by Fröhlich's model and Feynman's solution of it, from the band masses, the Born charges and the vibrations at Γ", "program": "our DFT code", "known_error": "In our tests on six simple semiconductors and halides, the electrons' coupling lay within 20% of the value that follows from measurements in five (listed by Devreese, arXiv:cond-mat/0004497) and was half of it in CuCl (whose measured phonon we took from memory), and holes, edges of d or f bands and compounds of Pb, Bi or Po weren't tested; none of those tests used our PAW files with 4f in the core."}, "notes": ["With 4f held in the core, the band edges are those of the other electrons, and the real crystal may have a 4f level between them.", "Masses are in electron masses, at the polar phonons' energy from each band edge, and α is the Fröhlich coupling. The model leaves out short-range forces, which can trap a carrier whatever its α.", "Here k is in the reciprocal vectors of the cell that is given.", "The remaining notes are on the crystal's structure and ground state.", "Pr is calculated as trivalent, with its 4f electrons held in the core, so their moment and levels are left out. Its PAW file is pslibrary's, regenerated with an added f projector that was set by agreement with VASP.", "Pr's filled 4f level can really lie above the anions' bands, and narrow the gap greatly.", "The gap in r²SCAN is usually too narrow, unless a real 4f level lies inside it."], "values": {"electron_frohlich_coupling": 3.62, "electron_polaron_binding_meV": 205, "electron_polaron_mass_m_e": 3.4, "hole_frohlich_coupling": 4.72, "hole_polaron_binding_meV": 269, "hole_polaron_mass_m_e": null, "mean_longitudinal_polar_phonon_meV": 54}, "structure": {"cell": {"a": 6.485, "b": 6.746, "c": 6.784, "alpha": 86.23, "beta": 72.9, "gamma": 74.18}, "sites": [["Pr", "2i", 0.0455, 0.1786, 0.2149], ["Pr", "2i", 0.4362, 0.2637, 0.6696], ["Si", "2i", 0.457, 0.7988, 0.8126], ["C", "2i", 0.0637, 0.6786, 0.3052], ["O", "2i", 0.2252, 0.9836, 0.8852], ["O", "2i", 0.3632, 0.1111, 0.372], ["O", "2i", 0.3866, 0.6333, 0.697], ["O", "2i", 0.4116, 0.2728, 0.0182], ["N", "2i", 0.0217, 0.4334, 0.76], ["N", "2i", 0.1407, 0.7979, 0.3735]], "relaxed_in": "r²SCAN", "starting_structure": "a calculated one from the Materials Project"}, "ground_state": {"method": "r²SCAN", "program": "our DFT code", "energy_above_hull_meV_per_atom": 0, "magnetic_order_without_4f_moments": "none"}, "notes_on_the_results": {"notes": ["ε∞ is 3.75 and ε₀ is 11.9, and 1/ε∞ − 1/ε₀, as a mean over directions, is 0.184. The longitudinal polar modes that screen most lie between 30 and 127 meV. One mean stands for them only roughly.", "Electrons, at a point near k = (0.43, 0.3, 0.55): the conductivity mass is 1.5, and α uses ⟨√m⟩² = 1.4. Summed over the polar modes, α is 3.62, and with a mean phonon of 54 meV the length √(ħ/2mω) is 7.2 Å. The polaron is bound by 205 meV, and its mass is 3.4.", "Holes, at the zone-boundary point k = (0.5, 0.5, 0.5): the conductivity mass is 1.5, and α uses ⟨√m⟩² = 2.3. Summed over the polar modes, α is 4.72, and with a mean phonon of 53 meV the length √(ħ/2mω) is 5.6 Å. The polaron is bound by 269 meV, and its mass is 8.3. With the band's anisotropy, the coupling adds to the polaron's mass, to first order, as α = 6.68 would in a round band. By direction and band, the masses run from about 0.62 to 9.2 or more, so one mass stands for them only roughly. The polaron's mass counts as no value, since at so strong a coupling it rises steeply with any error in α, and the carrier may trap itself.", "Each band within 0.12 eV of an edge is calculated out to 0.4 Å⁻¹ from it, and interpolated smoothly between the calculated directions. The conductivity mass is from the carriers' mean squared speed in those bands, by Boltzmann's weights. Their kT is set to two fifths of the phonons' energy, so that a parabolic band's current would be carried at that energy.", "For the coupling and the range of masses, a band is taken as a parabola in each direction, which understates α and the polaron's mass where it flattens further out. Where it doesn't reach the phonons' energy, the parabola is fitted where it comes nearest to that, and is rough. In the coupling, a split-off band counts by its Boltzmann factor at 300 K, or is left out if it's over 0.04 eV away and flat in some direction. A polaron's mass is the conductivity mass times the factor that Feynman's whole solution gives for the ellipsoid that best fits its band."]}, "run_times": {"this_property": ["Our DFT code, r²SCAN DFPT Γ-point phonons, permittivity and Born charges with their ground state (20 atoms, 36 k-points, 4×4×4 k-mesh for the field's response in a reduced basis): 12 min on 16 vCPUs (AMD EPYC).", "Our DFT code, r²SCAN single point with band energies, 2 runs (20 atoms, 36 k-points): 14 s (bands at 189 k-points) and 18 s (bands at 393 k-points) on 16 vCPUs (AMD EPYC).", "Our DFT code, r²SCAN single point with band energies (20 atoms, 36 k-points, bands at 1 k-point): 11 s on 4 vCPUs (AMD EPYC).", "Together these used 3.3 vCPU-hours."]}}